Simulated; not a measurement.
{"formula": "CaZn2GaAl", "space_group": "I-4m2", "property": "optical response and colour of a metal", "method": {"name": "r²SCAN", "program": "dft", "known_error": "In our tests on 21 metals, its reflectance near 633 nm missed the measured one by 4 percentage points in the median, but by 19 to 28 in copper, TiN and AuAl₂, and in an earlier test by 38 in VN."}, "notes": ["The spectrum is that of independent particles, without local fields or spin–orbit coupling. The free electrons' damping isn't calculated, but taken as 0.1 eV. The transitions between bands are smeared by 0.1 eV, and their lifetimes, which would smooth peaks and dips, are left out.", "A reflectance is a flat surface's at normal incidence, and the colour is that of its mirror reflection in daylight. They and ε are means over polarisations. The film is free-standing and has that mean ε, and the sunlight is AM1.5G. The sphere is far smaller than the wavelength, and a value for a range is a mean over photon energy. The dip is the lowest clear local minimum from 390 to 750 nm, and its place is only rough.", "The lowest plasmon is taken as the first energy at which ε₁ rises through zero with an ε₂ under 2, or under 5 if that zero is sharp. The strongest peak of energy loss can lie far higher. Over 8 eV ε₁ often grazes zero, so the plasmon can be many eV wide, and another zero could have counted. Its energy hasn't been tested against measurement."], "caution": "The crystal's structure or ground state is in some doubt; see the notes after the results.", "values": {"unscreened_plasma_energy_of_free_electrons_eV": 6.41, "least_unscreened_plasma_energy_over_polarisations_eV": 5.82, "polarisation_of_plasmon_and_onset": "across c", "lowest_plasmon_eV": 13.12, "interband_onset_eV": null, "reflectance_percent": {"450 nm": 53, "550 nm": 62, "633 nm": 54, "650 nm": 53}, "permittivity_at_633_nm": {"ε1": 3.3, "ε2": 24}, "dip_in_reflectance": {"wavelength_nm": 460, "reflectance_percent": 51}, "interband_ε2": {"0.5 eV": 25, "0.75 eV": 24, "1 eV": 13, "1.25 eV": 13, "1.5 eV": 14, "2 eV": 25, "3 eV": 18, "5 eV": 4.9}, "colour_CIELAB": {"L*": 81, "a*": -4, "b*": 5, "C*": 7}, "sunlight_absorbed_by_an_opaque_piece_percent": 37, "daylight_through_a_10_nm_film_percent": 20, "width_of_hyperbolic_range_eV": 0.0, "absorption_of_a_small_sphere_in_water_um2_per_um3": {"400 to 700 nm": 13, "700 to 1350 nm": 7.3}, "mean_interband_ε2_from_800_to_2500_nm": 17}, "structure": {"cell": {"a": 4.082, "c": 11.265}, "sites": [["Ca", "2a", 0, 0, 0], ["Zn", "4e", 0, 0, 0.3911], ["Ga", "2c", 0, 0.5, 0.25], ["Al", "2d", 0, 0.5, 0.75]], "relaxed_in": "r²SCAN", "starting_structure": "a calculated one from the Open Quantum Materials Database"}, "ground_state": {"method": "r²SCAN", "program": "dft", "energy_above_hull_meV_per_atom": 25, "magnetic_order": "none"}, "notes_on_the_results": {"notes": ["The free electrons' plasma energy is 6.41 eV (6.7 across c and 5.8 along c). The plasmon is given for light polarised across c, where the crystal conducts best. That polarisation's ε₁ first rises through zero at 1.59 eV, but with an ε₂ of 21 that is too damped to count as a plasmon. The lowest zero that is sharp, or has little loss, is the plasmon at 13.12 eV.", "Up to 8 eV, the mean ε₂ of the transitions between bands has local peaks of 26 at 2.1 eV and 20 at 2.9 eV. For light polarised across c, the ε₂ of the transitions between bands is already over 1 at 0.3 eV, the lowest energy that is looked at, so no onset is given. A clear window, in which it stays under 1 just above the plasmon, is looked for only where the plasmon lies under 5 eV.", "At 633 nm, by axis, ε is 0.03 + 27i across c and 9.7 + 17i along c. Depending on the polarisation, it reflects 58% across c and 46% along c, a contrast of 12 points.", "Between 0.5 and 5 eV, a small sphere of it in water absorbs with its most prominent peak at 1.44 eV, where its cross-section for each volume is 12 μm² per μm³ and ε is −2.5 + 7.6i for the polarisation that absorbs most. By 5 eV that cross-section has risen further, to 88. The sphere's plasmon needs ε₁ near −3.5 and a small ε₂.", "From 1.97 eV to 2.77 eV, ε₁ is negative for one polarisation and positive for another, and that is the widest of several such stretches. But to count as hyperbolic it has to be larger in size than ε₂ in both, and no such range is 0.05 eV wide. Within that stretch it comes nearest at 2.13 eV, where ε is −9.4 + 28i across c and 6.4 + 21i along c.", "The remaining notes are on the crystal's structure and ground state.", "Another structure of this formula, one from Alexandria in space group Imm2, lies 18 meV per atom below the crystal."]}, "run_times": {"this_property": ["r²SCAN single point with independent-particle optics (5 atoms, 800 k-points, 400-point k-mesh for the optics, 59 bands, k·p interpolation between the k-points): 46 s on 4 vCPUs (Intel Xeon)."]}}